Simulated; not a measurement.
{"step": "CH2CH2I* → CH2CHI* + H*", "face": "Cu(111)", "about": "Part of a network of reactions for the thermal atomic layer deposition of Cu on itself. The slab was cut from the crystal at rev-vdW-DF2's lattice (a = 3.608 Å), and is 6.2 Å thick, with its lowest 50% of atoms held. In rev-vdW-DF2's tests of this slab with Cl, CO and an adatom, a finer k-mesh than the energies' moved an energy of adsorption by up to 0.02 eV (1.4%), a wider cell (where the site was the same) by 0.03 eV (2.2%), and more held layers by 0.04 eV (3.0%), where the percentages are of those energies' mean size.", "method": "Plane-wave PAW DFT in our DFT code. rev-vdW-DF2 made the structures and vibrations, from starts that learned potentials proposed, and r²SCAN+rVV10, optB88-vdW and RPBE are single points on those structures. optB88-vdW is close kin to rev-vdW-DF2, so their agreement shows little, and RPBE has no dispersion, so it binds large fragments too weakly. A star marks what is adsorbed. Each fragment is alone in its cell on a clean face, where a film that grows is crowded and rough. Energies are electronic, with no zero-point energy unless they say so. The slab is Cu64, with its lowest 32 atoms held, in a cell of 0.90 nm² by 22.5 Å, with a dipole correction. Its k-mesh is 2×2 shifted for structures and 4×4 shifted for energies, which are extrapolated from a Gaussian smearing of 0.2 eV. Each energy had a search for lower electronic states. rev-vdW-DF2's also tested for a magnet, and the other methods have spin only where it found one. Wavenumbers are with the slab held still, so by the reduced mass the stretch of a bond to one of its atoms is too low, by up to about half where that atom is much the lighter. Reactants and products are each at their lowest found, and apart, from runs that aren't among those timed here. Atoms count as bonded within 1.22 times the sum of their covalent radii plus 0.1 Å, and hollows of different stacking aren't told apart.", "search": "The learned potential PET-MAD began 18 scans and 40 guesses with the bonds half made, and refined the lowest, which it also tried at 24 other places. Another learned potential climbed from 32 copies of the lowest tops. DFT tried 2 of the lowest paths, and a lower one may exist. Moves between sites and conformers are taken to be faster than the step. One calculator jumped between all these structures, which is the likely cause of any warning on its trajectory's energy.", "known_errors": ["Against 15 barriers of small molecules on Ru, Rh, Ir and NiAl, derived from measurements (three are those of functionals that match molecular beams, one of them RPBE), the mean absolute error was 0.41 eV (46% of the mean size) in rev-vdW-DF2, 0.50 (55%) in r²SCAN+rVV10, 0.35 (39%) in optB88-vdW and 0.16 (18%) in RPBE. On average rev-vdW-DF2 put the 7 from the gas 0.56 eV (77%) too low, the 5 splittings on the surface 0.29 eV (31%) too low and the 3 recombinations 0.28 eV (22%) too high. In rev-vdW-DF2, 29 differences between them of over 0.2 eV (0.87 on average) were 58% off, and 86% had the right sign. So rev-vdW-DF2 missed our pass mark (0.2 eV and 25%, with differences under 50% off and 85% right in sign). RPBE met it. Trends between faces are barely tested. No measured case had a halogen, a precursor or a large ligand, or was on Mo or a silicide.", "A random 162 steps were searched again on PET-MAD alone, about three times as hard and from another seed. In rev-vdW-DF2 its top was over 0.1 eV lower (about 14% of a typical barrier) in 24, and that much higher in 11. Only 10 of the lower ones were converged saddles that lead to the products, and those were at most 0.5 eV lower.", "As a test of the program alone, VASP made r²SCAN+rVV10 single points on the same structures for 1099 steps of smaller fragments without spin. Its barriers differed from our DFT code's by a mean 0.004 eV (0.6% of their mean size), and by at most 0.03."], "outcome": "On the lowest proposed path DFT couldn't converge this step's saddle, so the barrier is only an estimate, which may be too high or too low. The top is no stationary point: DFT relaxed it with its reacting coordinates held where PET-MAD's path was highest, and with springs on any other bond within the adsorbate that was about to part. ", "in_rev-vdW-DF2": {"apart": {"CH2CHI*": "I to 1 Cu", "H*": "H to 3 Cu"}, "at_the_top": {"bonds_to_the_slab_Å": {"C1–Cu(s)": [2.19], "C4–Cu(s)": [2.2], "H6–Cu(s)": [1.72, 1.81], "I7–Cu(s)": [2.9]}, "own_bonds_Å": {"C1–H2": 1.09, "C1–H3": 1.09, "C1–C4": 1.41, "C4–H5": 1.09, "C4–I7": 2.15}, "bader_charge_e": -0.23, "bader_charges_e": {"C1": -0.14, "H2": 0.06, "H3": 0.06, "C4": -0.27, "H5": 0.09, "H6": -0.16, "I7": 0.13}, "work_function_eV": {"clean": 5.02, "with_it": 4.2}, "d_band_centre_of_the_bonded_atoms_when_clean_eV": -2.44, "largest_move_of_a_slab_atom_Å": 0.25, "wavenumbers_cm-1": "796i 15 30 60 68 251 290 374 478 614 648 815 932 984 1126 1179 1227 1401 3020 3074 3107", "structure_Å": "C1 0.00 0.00 2.22; H2 -1.06 -0.23 2.33; H3 0.30 1.02 2.48; C4 0.96 -1.02 2.37; H5 1.90 -0.84 2.88; H6 1.92 -1.44 1.08; I7 0.19 -2.98 2.81; Cu(s) 0.68 -0.59 0.23; Cu(s) 2.02 -2.88 -0.02; Cu(s) -0.60 -2.91 0.02"}}, "notes": ["CH2CH2I* has no energy, as it relaxed to C2H4* + I*."], "run_times": ["a search for a fragment's poses with the learned potential PET-MAD (71 atoms): 705 s on 16 vCPUs (Intel Xeon).", "a search for a step's saddles with the learned potential PET-MAD (71 atoms): 1,991 s on 16 vCPUs (AMD EPYC).", "rev-vdW-DF2 search for a saddle and its ends in our DFT code, with the learned potential PET-MAD choosing the steps, 2 runs (71 atoms): 808 to 1,937 s each on 16 vCPUs (AMD EPYC, Intel Xeon).", "rev-vdW-DF2 relaxation of a slab in our DFT code (64 atoms): 33 s on 16 vCPUs (AMD EPYC).", "rev-vdW-DF2 single point on a slab in our DFT code, with a search for lower electronic states, 3 runs (64 to 71 atoms): 61 to 1,105 s each on 16 vCPUs (AMD EPYC, Intel Xeon).", "r²SCAN+rVV10 single point on a slab in our DFT code, with a search for lower electronic states, 2 runs (64 to 71 atoms): 156 to 265 s each on 16 vCPUs (AMD EPYC, Intel Xeon).", "optB88-vdW single point on a slab in our DFT code, with a search for lower electronic states, 2 runs (64 to 71 atoms): 51 to 52 s each on 16 vCPUs (AMD EPYC).", "RPBE single point on a slab in our DFT code, with a search for lower electronic states, 2 runs (64 to 71 atoms): 42 to 57 s each on 16 vCPUs (AMD EPYC).", "searches for saddles and their ends with a learned potential, and not DFT (71 atoms): 21 s on one shared H100.", "rev-vdW-DF2 force constants of an adsorbate by finite differences in our DFT code, 2 runs (71 atoms): 390 to 582 s each on 16 vCPUs (Intel Xeon)."]}